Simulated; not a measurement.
{"formula": "Cs4GeS4", "space_group": "P4_2/nmc", "property": "effective masses", "method": {"name": "r²SCAN+rVV10 without spin–orbit coupling or phonons, as the bare bands' conductivity masses, averaged over each edge's carriers at 300 K", "program": "The DFT code and BoltzTraP2 26.3.1", "known_error": "In our tests against HSE06 with spin–orbit coupling, r²SCAN's mean masses were 8% off for the electrons of 12 semiconductors and 13% off for the holes of nine, which were mostly too light."}, "notes": ["A carrier's mass is the harmonic mean over directions.", "The distance to the next band is the least at one k-point, among the states within 0.1 eV of the edge.", "Spin–orbit coupling splits a degenerate valence top, and can make the holes' density-of-states mass lighter.", "Coordinates of k are in the reciprocal axes of the conventional cell.", "The remaining notes are on the crystal's structure and ground state.", "The gap in r²SCAN+rVV10 is typically 20 to 30% too narrow, by our tests."], "caution": "The crystal's structure or ground state is in some doubt; see the notes after the results.", "values": {"electron_mass_mₑ": 0.8, "electron_masses_by_direction_mₑ": {"in the ab plane": 0.81, "along c": 0.8}, "electron_density_of_states_mass_mₑ": 1.2, "effective_density_of_conduction_states_at_300_K_per_cm3": 3.4e+19, "conduction_bottom_at": "near k = (0, 0, 0.34)", "distance_to_the_next_conduction_band_eV": 0.01, "hole_mass_mₑ": 2.5, "hole_masses_by_direction_mₑ": {"in the ab plane": 3.0, "along c": 2.0}, "hole_density_of_states_mass_mₑ": 6.4, "effective_density_of_valence_states_at_300_K_per_cm3": 4.1e+20, "valence_top_at": "Γ", "distance_to_the_next_valence_band_eV": 0.0}, "structure": {"origin_choice": 2, "cell": {"a": 9.515, "c": 7.113}, "sites": [["Cs", "8g", 0.25, 0.0315, 0.597], ["Ge", "2a", 0.75, 0.25, 0.75], ["S", "8g", 0.25, 0.5546, 0.0767]], "relaxed_in": "r²SCAN+rVV10", "starting_structure": "a calculated one from the Alexandria database"}, "ground_state": {"method": "r²SCAN+rVV10", "program": "dft", "energy_above_hull_meV_per_atom": 16, "magnetic_order": "none"}, "notes_on_the_results": {"notes": ["Two bands meet at the valence top, to within 5 meV.", "The remaining notes are on the crystal's structure and ground state.", "The crystal lies 16 meV per atom above another structure of this formula, one built by analogy with a form of K₄GeS₄, in space group P-43n."]}, "run_times": {"this_property": ["r²SCAN+rVV10 single point with band energies, 6 runs (18 atoms, 16 k-points): from 10 s (bands at 15 k-points) to 1.8 min (bands at 320 k-points) on 16 vCPUs, summing to 4.1 min.", "BoltzTraP2, band interpolation and Boltzmann transport (18 atoms, 12 bands, 396 irreducible k-points): 7 s on 4 vCPUs (AMD EPYC).", "Together these used 66 vCPU-minutes."]}}